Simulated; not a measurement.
{"material": "amorphous In₁₈Sb₆Se₇₆", "nominal_atomic_percent": {"In": 18.0, "Sb": 6.0, "Se": 76.0}, "how_its_cells_were_made": "A learned potential (a NEP) cooled 6 melts of about 100 atoms (starting temperature 1200 K) at 0.7 to 6.3 K/ps, under 0.3 GPa, and another, PET-MAD, annealed them. VASP, in r²SCAN+rVV10 without spin, then relaxed each glass's atoms and volume at 0 K. The melts were cooled under a load, which was chosen to bring six trial glasses near their measured densities. So fast a quench leaves more disorder than a real glass has, and the composition may really crystallise or unmix.", "cell": "Number 5 of 6. One cell's values scatter about the glass's.", "atoms_in_the_cell": {"In": 18, "Sb": 6, "Se": 76}, "structure": {"method": "A learned potential's quench, last relaxed in r²SCAN+rVV10 by our DFT code.", "cubic_cell_side_angstrom": 14.352, "positions_angstrom": {"In": [[7.69, 13.4, 12.86], [1.95, 5.05, 8.21], [4.17, 13.23, 10.46], [11.13, 6.44, 1.84], [12.3, 5.29, 9.11], [7.69, 7.56, 13.67], [0.04, 4.62, 1.48], [8.67, 10.45, 1.38], [11.35, 5.04, 12.75], [6.91, 7.14, 2.78], [13.1, 6.23, 5.06], [9.66, 14.07, 1.73], [11.12, 12.18, 13.42], [8.24, 5.53, 9.87], [5.71, 5.27, 7.12], [4.85, 6.31, 10.53], [12.89, 8.68, 11.0], [7.04, 12.36, 4.18]], "Sb": [[8.15, 3.31, 14.23], [6.89, 3.58, 3.81], [9.59, 4.96, 6.35], [0.66, 11.86, 12.36], [3.64, 3.9, 2.02], [4.54, 0.07, 5.54]], "Se": [[6.68, 10.56, 7.86], [0.6, 4.69, 11.72], [11.62, 6.88, 7.07], [3.54, 3.62, 6.47], [2.96, 2.49, 14.25], [13.41, 11.95, 6.68], [10.52, 4.0, 0.65], [12.41, 4.47, 3.33], [10.93, 12.74, 10.41], [8.26, 13.34, 10.1], [5.18, 11.62, 12.27], [2.11, 6.25, 2.0], [11.01, 11.82, 1.79], [10.63, 10.45, 10.12], [14.09, 12.74, 9.95], [2.15, 11.37, 0.19], [3.27, 5.89, 12.51], [11.0, 1.7, 5.11], [5.28, 5.72, 4.29], [5.94, 0.99, 12.86], [1.3, 6.49, 5.59], [3.93, 7.93, 13.56], [5.99, 4.17, 9.59], [0.56, 0.58, 10.52], [0.21, 9.18, 3.42], [1.57, 3.46, 3.38], [6.66, 5.42, 0.41], [13.15, 6.39, 14.25], [7.01, 14.02, 6.1], [1.21, 0.68, 4.78], [3.8, 7.03, 8.24], [8.75, 11.0, 13.05], [7.06, 7.71, 11.12], [13.91, 3.95, 7.23], [2.27, 14.23, 12.01], [9.91, 0.38, 13.57], [3.42, 12.56, 8.07], [11.91, 12.71, 5.07], [1.68, 12.97, 3.73], [14.0, 0.01, 1.21], [6.74, 9.15, 4.88], [5.75, 0.94, 10.51], [13.31, 13.83, 13.4], [4.38, 10.4, 8.19], [9.45, 1.76, 3.32], [5.06, 1.72, 3.47], [12.3, 8.41, 3.61], [9.22, 6.55, 3.72], [10.89, 6.96, 10.9], [0.67, 2.78, 13.93], [7.25, 12.98, 1.67], [8.0, 6.78, 7.42], [2.18, 3.5, 10.44], [9.0, 3.78, 11.83], [7.39, 11.15, 10.04], [1.05, 8.88, 5.57], [0.22, 6.59, 10.01], [2.19, 8.27, 0.7], [12.87, 3.48, 11.21], [10.42, 14.09, 6.28], [10.05, 8.27, 0.17], [8.75, 10.28, 4.25], [12.47, 9.76, 6.98], [4.23, 1.68, 7.59], [1.93, 9.93, 11.03], [3.95, 12.7, 14.03], [7.39, 3.2, 6.27], [13.23, 1.69, 7.59], [13.07, 10.14, 13.18], [10.06, 3.79, 8.71], [10.34, 10.25, 7.8], [14.07, 12.38, 2.59], [0.26, 9.88, 9.39], [0.83, 0.5, 7.19], [6.38, 9.08, 1.07], [5.04, 10.65, 4.16]]}}, "density": {"method": "The volume that VASP's r²SCAN+rVV10 gave after the learned potential's quench.", "known_error": "It was about 4% under the measured density in 32 chalcogenide glasses and films.", "g_per_cm3": 4.94}, "thermal_conductivity": {"method": "Calculated by the harmonic theory of Allen and Feldman, in r²SCAN+rVV10 without spin, by our plane-wave PAW DFT code. That relaxed the cell's atoms again at its volume, to 0.003 eV/Å, and found its force constants by perturbation theory, at 300 eV and Γ. They were interpolated to 4×4×4 wavevectors, with the long-ranged forces of the Born charges. A mode's diffusivity sums its couplings to the others by the heat flux, and we gave that sum's delta function a Gaussian's standard deviation of 0.37 meV, which is four spacings of the lower half of the modes. The modes have Bose–Einstein statistics, and the structure is frozen at every temperature. Anharmonicity, the long free paths of sound waves, any electrons' heat and a film's interfaces are left out.", "known_error": "It usually reads low, and it failed its check on changes. For about 35 chalcogenide glasses and films at room temperature, it gave a median of about 0.75 of the measured value, and 0.6 to 1.15 for eight in ten. Most bulk selenides read about 0.7, as did Ge₂Sb₂Te₅, the best-measured film, while one laboratory's films and two Te-rich glasses mostly read high. It followed the changes among bulk Ge–Ga–Se glasses, but among like tellurides it did worse than assuming none. Other temperatures are unchecked, and many such glasses soften or crystallise below 600 K.", "at_300_k_w_per_m_k": 0.173, "along_x_y_and_z_at_300_k_w_per_m_k": [0.188, 0.138, 0.193], "by_temperature_w_per_m_k": {"100 K": 0.155, "150 K": 0.165, "200 K": 0.17, "250 K": 0.172, "300 K": 0.173, "400 K": 0.174, "500 K": 0.175, "600 K": 0.175}}, "dielectric_response": {"method": "Perturbation theory in r²SCAN+rVV10 by our DFT code, on one shifted k-point, with the ions' part from the harmonic modes at Γ. One soft mode can dominate that part in a cell.", "known_error": "These weren't checked against measurements, and defect levels in a quenched cell's gap can inflate them. In 99 chalcogenide cells the electronic constant was a median 6% above that of a method in VASP, and the static one 9%. In this cell, the program warned that the k-points may be too few for this response.", "electronic_dielectric_constant": 9.2, "static_dielectric_constant": 23.4, "mean_born_charges_e": {"In": 3.08, "Sb": 3.25, "Se": -0.99}}, "notes_on_the_results": {"remarks": ["4 of the 6 melts showed Bragg peaks at first, and ended amorphous only when cooled again, faster."]}, "run_times": ["r²SCAN+rVV10 relaxation, perturbation theory with a field and Allen–Feldman sums in our DFT code (100 atoms): 1,061 s on 16 vCPUs (AMD EPYC)."]}